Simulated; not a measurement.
{"formula": "Ba2PtZrO6", "space_group": "Fm-3m", "property": "point defect", "of": {"defect": "Pt on Ba's site"}, "method": {"name": "r²SCAN supercell at one k-point, searched from several starting structures in PBEsol, relaxed in VASP, given its energies by single points in our DFT code, corrected for its size, and set against HSE06's band edges", "program": "VASP 6.6.1 for the supercells' structures, with our DFT code for their energies, our DFT code for the band edges and the permittivity, our DFT code for the search for higher spins, and pydefect 0.10.1 for the correction", "known_error": "This sort of defect wasn't checked systematically, but donors' levels deeper than 0.1 eV were 0.4 eV from measured ones on average, and anion vacancies' 0.6 eV; formation energies were 0.5 eV off for Schottky and Frenkel pairs, nearly all in halides, and a like calculation of neutral oxygen vacancies was 0.8 eV off. All those tests but the oxygen vacancies' had VASP's energies for the supercells, and not our DFT code's. For those energies the cells weren't relaxed again in our DFT code, which would usually change the energies only slightly. A capture's relaxation and emission peak are more sensitive to that."}, "notes": ["O₂ is taken as no richer than at 1000 K and 1 bar, and all else is at 0 K.", "The remaining notes are on the crystal's structure and ground state.", "In our tests on compounds of Rh, Ir, Pd, Pt or Au with oxygen or a halogen, the gap in r²SCAN was typically 30 to 50% narrower than HSE06's, which may itself be too wide.", "With spin–orbit coupling a gap in r²SCAN is usually too narrow, so it needn't be nearer the real one than the gap without."], "caution": "Some of these results are doubtful; see the notes after them.", "structure": {"cell": {"a": 8.211}, "sites": [["Ba", "8c", 0.25, 0.25, 0.25], ["Pt", "4a", 0, 0, 0], ["Zr", "4b", 0.5, 0.5, 0.5], ["O", "24e", 0.2464, 0, 0]], "relaxed_in": "r²SCAN", "starting_structure": "a calculated one from the Alexandria database"}, "values": {"host_band_gap_eV": 3.31, "stable_charges": null, "transition_levels": [{"charges": "+2/+1", "above_valence_band_eV": null, "below_conduction_band_eV": null}, {"charges": "+1/0", "above_valence_band_eV": 0.76, "below_conduction_band_eV": 2.55}], "formation_energy_with_fermi_level_at_valence_band_top_eV": {"+2": null, "+1": 2.43, "0": 3.2}, "formation_energy_with_fermi_level_in_mid_gap_eV": 3.2, "growth_for_these_energies": {"favours_the_defect": "most", "chemical_potentials_from_elements_at_0_K_eV": {"Pt": 0.0, "Ba": -5.58}, "in_equilibrium_with": ["O₂ gas at 1000 K and 1 bar", "elemental Pt", "solid BaZrO₃ from the Materials Project"]}, "opposite_growth": {"chemical_potentials_from_elements_at_0_K_eV": {"Pt": -0.96, "Ba": -4.62}, "in_equilibrium_with": ["O₂ gas at 1000 K and 1 bar", "solid BaZrO₃ from the Materials Project", "solid Ba₅Pt₂O₉ from the Materials Project"], "adds_to_formation_energy_eV": 1.92}, "unpaired_electrons": {"+2": null, "+1": 1, "0": 0}, "capture_of_a_carrier": {"charge_before": 1, "captures": "electron", "zero_phonon_line_eV": 2.55, "relaxation_energy_eV": 1.64, "mean_phonon_energy_meV": null, "huang_rhys_factor": null, "classical_barrier_to_nonradiative_capture_eV": null, "emission_peak_if_radiative_eV": 0.91, "emission_width_at_300_K_eV": 0.74}}, "ground_state": {"method": "r²SCAN", "program": "our DFT code", "energy_above_hull_meV_per_atom": 0, "magnetic_order": "none"}, "notes_on_the_results": {"notes": ["Charges from +4 to 0 were calculated, in a supercell of 60 atoms whose images lie 10.1 Å apart. There, at one mean-value k-point, away from Γ, VASP relaxed 20 defect structures with PBEsol, and then, with r²SCAN, the best at each charge that the defect held. A relaxation stops, often at its first step in the second functional, once it is predicted to gain under 4 meV more in the first or 8 meV in the second, and that gain is counted. One that runs out of steps may have up to 50 meV left. The size correction (after Kumagai and Oba) uses a static permittivity of 19.7.", "Aligned by the mean electrostatic potential, HSE06's valence-band top lies 0.90 eV below r²SCAN's, and its conduction-band bottom 0.47 eV above r²SCAN's, whose gap is 1.95 eV with the supercell's settings. These values leave out spin–orbit coupling, which narrows the ground state's gap by 0.12 eV. Unless it is said below, a deep level stays put while those edges move, so its depth changes by that edge's shift.", "The formation energies and levels are from single points in our DFT code with r²SCAN, at the same k-point, on the structures that VASP relaxed: the perfect cell's and the defect's at charges of +4, +3, +2, +1 and 0. The elements' energies are our DFT code's too, as the chemical potentials are. The structures, the spins, the orbitals that decide which states count and the relaxation that follows a capture are VASP's. So are r²SCAN's own gap and band edges above, and the energy by which the perfect crystal traps a carrier, which therefore compares only roughly with the energies here.", "At a charge of +2, it has 5 O at 2.03 to 2.11 Å, where Ba had 12 O at 2.90 Å (of which 7 O are now 3.23 to 3.93 Å away), and lies 1.0 Å off the site. At a charge of +1, with one unpaired electron and 92% of the atoms' spin on one Pt and one O, it has 5 O at 2.11 to 2.21 Å, where Ba had 12 O at 2.90 Å (of which 7 O are now 3.23 to 3.91 Å away), and lies 1.0 Å off the site. At a charge of 0, it has 4 O at 2.05 Å, where Ba had 12 O at 2.90 Å (of which 8 O are now 3.42 to 4.24 Å away), and lies 1.6 Å off the site.", "Where a closed shell's last filled and first empty orbitals lay close in energy and were at least partly localised, our DFT code relaxed it in r²SCAN both without spin and as a triplet. For the charge of +2, where they lay 0.21 eV apart, the triplet puts a hole into the valence band, and so isn't counted as a state of the defect; its total energy is 0.05 eV lower than the closed shell's. With the true, wider gap the defect might hold such a triplet, so the spin at +2 is unsure in r²SCAN. No state with opposed spins and no net moment was sought.", "At a charge of +1 the defect can capture an electron from the conduction-band bottom, which frees 2.55 eV. The atoms then move, and give 1.64 eV to phonons, so the emission peaks at 0.91 eV. Of that relaxation, 0.24 eV is the correction for the cell's size, mostly for the ions' polarisation beyond it. The motion and its forces are only those within the cell. By the forces that set off that motion, the phonons' mean energy is 37 meV, and so the Huang–Rhys factor is 44. That makes the band 0.58 eV wide at half its height in the cold, and 0.74 eV at 300 K. The two states' parabolas cross 0.12 eV up, which is the classical barrier to capture without light. Any error in HSE06's gap passes into these energies. The atoms' path between the two charges isn't known, so the phonons' energy, the Huang–Rhys factor and the barrier can't be trusted. This isn't the light of a transition within Pt's own d or f shells, which wasn't calculated. The electron is taken from its band's edge, though by this method it first traps itself in this crystal, by 0.40 eV, which would lower the zero-phonon line by as much. In our tests in GaN, this method's emission peaks were 0.15 to 0.9 eV too low.", "Where Pt has a partly filled d or f shell, its levels are less sure, since r²SCAN misplaces such a shell. No run was made at a negative charge, since the search stops where PBEsol shows no level of the defect's own for more electrons, so such a state isn't ruled out.", "This method gives each carrier all of its band edge's move from r²SCAN to HSE06, or none of it, though a carrier may really take a part. Carriers that several atoms near the defect share are given none, which may leave the calculated state too low at a charge of +4 and +2. So the energy at a charge of +4 or +2 turns on that, and isn't settled. That leaves the list of stable charges and the level (+2/+1) unsettled.", "These numbers aren't settled, and are only for information. The charges that came out stable are +2, +1 and 0. With the Fermi level at the valence-band top, the formation energy came out at 3.63 eV at a charge of +4 and 1.86 eV at +2. Counted from the valence-band top, the runs put the level (+2/+1) at 0.57 eV.", "With the Fermi level at the valence-band top, the formation energy is 3.99 eV at a charge of +3. By these runs that charge is never stable, and in a larger cell the defect may not keep it.", "The level (+1/0) lies inside r²SCAN's own valence band, and would leave the gap if it moved with that edge to HSE06's. Each charge's spin was chosen at a k-point that splits degenerate levels, and in PBEsol unless another came close there or a triplet was run as above, so a higher one may be the true one. Only the nearest neighbours are listed, so longer bonds may be left out. In such a compound of Pt, HSE06's gap may be too wide as well as too narrow, and the levels' depths err with it. The edges' error also passes into the formation energies of charged states, and of those with a shallow or localised carrier."]}, "run_times": {"this_property": ["Our DFT code, HSE06 single point (10 atoms, 4×4×4 k-mesh): 10 s on 16 vCPUs (AMD EPYC).", "Our DFT code, r²SCAN single point with band energies (10 atoms, 5×5×5 k-mesh, bands at 4 k-points): 10 s on 4 vCPUs (Intel Xeon).", "Our DFT code, r²SCAN DFPT Γ-point phonons, permittivity and Born charges with their ground state (10 atoms, 5×5×5 k-mesh, further k-points of its own for the field's response): 25 s on 16 vCPUs (AMD EPYC).", "pydefect, finite-size charge corrections, 20 runs: 2 to 3 s each on 4 vCPUs (AMD EPYC), summing to 52 s.", "Our DFT code, r²SCAN relaxation of a supercell's atoms, to compare its spins, 2 runs (60 atoms, 1 k-point): 2.3 min (3 steps) and 6.1 min (spin-polarised, 4 steps) on 4 vCPUs (Intel Xeon).", "Our DFT code, r²SCAN single point, 6 runs (60 atoms, 1 k-point): from 21 s (charged cell) to 2.5 min on 4 vCPUs (Intel Xeon), summing to 5.2 min.", "Its runs, timed or not, include those on the perfect crystal, and any on an element, but not those behind its hull of competing phases."]}}